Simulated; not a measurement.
{"series": "A free film of a compound in the phase monoclinic (P2₁/c) with (-101) faces, 8 layers of cations thick, at its crystal's own lattice, with 3 × (O added as a peroxide) on each face of the cell", "what_changes": "the compound", "about": "These values are gathered from the members' own records, and the series may have further members that aren't given here. A pair of members is compared in the methods that have both. The methods disagree on it if two put it in opposite orders, each by more than any stated margin, and it's otherwise too close to tell if one is within that margin. Signs are counted likewise. A percentage is null where the mean size is within the margin. Agreement between methods doesn't show that they're right.", "quantities": [{"quantity": "the mean surface energy of its two faces, against free O2 at 0 K, in J/m²", "methods_and_checks": ["Single points, in VASP unless another code is named, on r²SCAN+rVV10 structures that the learned potential PET-MAD searched, at 0 K with static nuclei. One-shot HSE06 is HSE06's energy and levels on r²SCAN+rVV10's orbitals, without self-consistency. It hasn't been checked against measurements. A search with twice the effort, from another seed, found a lower form, by over 0.02 J/m², in 3 of 34 films with an ending or moved ions that keep their phase. The largest gain was 0.09 J/m², or 8% of their mean surface energy. The records give the forms so found, but a film with no such start may have missed as much."], "members": [{"member": "HfO2", "r²SCAN+rVV10": 2.41, "r²SCAN": 2.299, "PBEsol": 2.002, "LDA": 1.854, "one-shot HSE06": 2.344}, {"member": "ZrO2", "r²SCAN+rVV10": 2.17, "r²SCAN": 2.068, "PBEsol": 1.77, "LDA": 1.633, "one-shot HSE06": 2.12}, {"member": "Hf0.5Zr0.5O2", "note": "The bare film that its change counts from lies on another cut of the crystal, so that change includes rearranging the film from one cut to the other.", "r²SCAN+rVV10": 2.261, "r²SCAN": 2.156, "PBEsol": 1.859, "LDA": 1.718, "one-shot HSE06": 2.206}], "agreement": {"margin": 0.02, "all methods": {"on_each_member's_sign": {"agree": 3, "disagree": 0}, "on_each_pair's_order": {"agree": 3, "disagree": 0}}, "r²SCAN against r²SCAN+rVV10": {"on_each_member's_sign": {"agree": 3, "disagree": 0}, "on_each_pair's_order": {"agree": 3, "disagree": 0}, "mean_difference": -0.106, "mean_absolute_difference_as_percent_of_the_mean_size": 4.6, "mean_absolute_difference_in_changes_between_members_as_percent_of_their_mean_size": 3.8}, "PBEsol against r²SCAN+rVV10": {"on_each_member's_sign": {"agree": 3, "disagree": 0}, "on_each_pair's_order": {"agree": 3, "disagree": 0}, "mean_difference": -0.403, "mean_absolute_difference_as_percent_of_the_mean_size": 17.7, "mean_absolute_difference_in_changes_between_members_as_percent_of_their_mean_size": 3.3}, "LDA against r²SCAN+rVV10": {"on_each_member's_sign": {"agree": 3, "disagree": 0}, "on_each_pair's_order": {"agree": 3, "disagree": 0}, "mean_difference": -0.545, "mean_absolute_difference_as_percent_of_the_mean_size": 23.9, "mean_absolute_difference_in_changes_between_members_as_percent_of_their_mean_size": 7.9}, "one-shot HSE06 against r²SCAN+rVV10": {"on_each_member's_sign": {"agree": 3, "disagree": 0}, "on_each_pair's_order": {"agree": 3, "disagree": 0}, "mean_difference": -0.057, "mean_absolute_difference_as_percent_of_the_mean_size": 2.5, "mean_absolute_difference_in_changes_between_members_as_percent_of_their_mean_size": 6.7}}}, {"quantity": "the film's energy over the compound's usual crystal, against free O2 at 0 K, in meV per cation", "methods_and_checks": ["Single points, in VASP unless another code is named, on r²SCAN+rVV10 structures that the learned potential PET-MAD searched, at 0 K with static nuclei. One-shot HSE06 is HSE06's energy and levels on r²SCAN+rVV10's orbitals, without self-consistency. It hasn't been checked against measurements. A search with twice the effort, from another seed, found a lower form, by over 0.02 J/m², in 3 of 34 films with an ending or moved ions that keep their phase. The largest gain was 0.09 J/m², or 8% of their mean surface energy. The records give the forms so found, but a film with no such start may have missed as much."], "members": [{"member": "HfO2", "r²SCAN+rVV10": 652.3, "r²SCAN": 622.3, "PBEsol": 541.7, "LDA": 501.6, "one-shot HSE06": 634.4}, {"member": "ZrO2", "r²SCAN+rVV10": 598.8, "r²SCAN": 570.7, "PBEsol": 488.4, "LDA": 450.8, "one-shot HSE06": 585.1}, {"member": "Hf0.5Zr0.5O2", "note": "The bare film that its change counts from lies on another cut of the crystal, so that change includes rearranging the film from one cut to the other.", "r²SCAN+rVV10": 618.1, "r²SCAN": 589.3, "PBEsol": 508.0, "LDA": 469.6, "one-shot HSE06": 602.9}], "agreement": {"margin": 3.0, "all methods": {"on_each_member's_sign": {"agree": 3, "disagree": 0}, "on_each_pair's_order": {"agree": 3, "disagree": 0}}, "r²SCAN against r²SCAN+rVV10": {"on_each_member's_sign": {"agree": 3, "disagree": 0}, "on_each_pair's_order": {"agree": 3, "disagree": 0}, "mean_difference": -29.0, "mean_absolute_difference_as_percent_of_the_mean_size": 4.6, "mean_absolute_difference_in_changes_between_members_as_percent_of_their_mean_size": 3.6}, "PBEsol against r²SCAN+rVV10": {"on_each_member's_sign": {"agree": 3, "disagree": 0}, "on_each_pair's_order": {"agree": 3, "disagree": 0}, "mean_difference": -110.0, "mean_absolute_difference_as_percent_of_the_mean_size": 17.7, "mean_absolute_difference_in_changes_between_members_as_percent_of_their_mean_size": 0.9}, "LDA against r²SCAN+rVV10": {"on_each_member's_sign": {"agree": 3, "disagree": 0}, "on_each_pair's_order": {"agree": 3, "disagree": 0}, "mean_difference": -149.0, "mean_absolute_difference_as_percent_of_the_mean_size": 23.9, "mean_absolute_difference_in_changes_between_members_as_percent_of_their_mean_size": 5.0}, "one-shot HSE06 against r²SCAN+rVV10": {"on_each_member's_sign": {"agree": 3, "disagree": 0}, "on_each_pair's_order": {"agree": 3, "disagree": 0}, "mean_difference": -15.6, "mean_absolute_difference_as_percent_of_the_mean_size": 2.5, "mean_absolute_difference_in_changes_between_members_as_percent_of_their_mean_size": 7.9}}}, {"quantity": "the film's gap, in eV", "methods_and_checks": ["Single points, in VASP unless another code is named, on r²SCAN+rVV10 structures that the learned potential PET-MAD searched, at 0 K with static nuclei. One-shot HSE06 is HSE06's energy and levels on r²SCAN+rVV10's orbitals, without self-consistency. The crystals' ionisation energies in HSE06, one-shot or self-consistent, against 9 from photoemission on oxides and GaN: 7% off on average (our mark is 10%), and 3 are too large in size; the changes between them are 71% off (mark 50%), and 24 of 27 go the right way. This missed our marks. A search with twice the effort, from another seed, found a lower form, by over 0.02 J/m², in 3 of 34 films with an ending or moved ions that keep their phase. The largest gain was 0.09 J/m², or 8% of their mean surface energy. The records give the forms so found, but a film with no such start may have missed as much. One-shot gaps are wider than self-consistent ones by 10% in TiO2, 32% in CeO2, and within 5% of them in our other compounds that had both."], "members": [{"member": "HfO2", "r²SCAN+rVV10": 3.56, "one-shot HSE06": 4.98}, {"member": "ZrO2", "r²SCAN+rVV10": 3.22, "one-shot HSE06": 4.54}, {"member": "Hf0.5Zr0.5O2", "note": "The bare film that its change counts from lies on another cut of the crystal, so that change includes rearranging the film from one cut to the other.", "r²SCAN+rVV10": 3.36, "one-shot HSE06": 4.7}], "agreement": {"margin": 0.05, "one-shot HSE06 against r²SCAN+rVV10": {"on_each_member's_sign": {"agree": 3, "disagree": 0}, "on_each_pair's_order": {"agree": 3, "disagree": 0}, "mean_difference": 1.36, "mean_absolute_difference_as_percent_of_the_mean_size": 40.2, "mean_absolute_difference_in_changes_between_members_as_percent_of_their_mean_size": 29.4}}}, {"quantity": "the crystal's ionisation energy through the film's faces, as their mean, in eV", "methods_and_checks": ["Single points, in VASP unless another code is named, on r²SCAN+rVV10 structures that the learned potential PET-MAD searched, at 0 K with static nuclei. One-shot HSE06 is HSE06's energy and levels on r²SCAN+rVV10's orbitals, without self-consistency. The crystals' ionisation energies in HSE06, one-shot or self-consistent, against 9 from photoemission on oxides and GaN: 7% off on average (our mark is 10%), and 3 are too large in size; the changes between them are 71% off (mark 50%), and 24 of 27 go the right way. This missed our marks. A search with twice the effort, from another seed, found a lower form, by over 0.02 J/m², in 3 of 34 films with an ending or moved ions that keep their phase. The largest gain was 0.09 J/m², or 8% of their mean surface energy. The records give the forms so found, but a film with no such start may have missed as much. One-shot gaps are wider than self-consistent ones by 10% in TiO2, 32% in CeO2, and within 5% of them in our other compounds that had both."], "members": [{"member": "HfO2", "r²SCAN+rVV10": 8.45, "one-shot HSE06": 9.19}, {"member": "ZrO2", "r²SCAN+rVV10": 8.35, "one-shot HSE06": 9.08}, {"member": "Hf0.5Zr0.5O2", "note": "The bare film that its change counts from lies on another cut of the crystal, so that change includes rearranging the film from one cut to the other.", "r²SCAN+rVV10": 8.31, "one-shot HSE06": 9.04}], "agreement": {"margin": 0.05, "one-shot HSE06 against r²SCAN+rVV10": {"on_each_member's_sign": {"agree": 3, "disagree": 0}, "on_each_pair's_order": {"agree": 2, "disagree": 0, "too_close_to_tell": 1}, "mean_difference": 0.733, "mean_absolute_difference_as_percent_of_the_mean_size": 8.8, "mean_absolute_difference_in_changes_between_members_as_percent_of_their_mean_size": 7.1}}}, {"quantity": "the energy of the change from the bare film, against free O2 at 0 K, in eV for each (O added as a peroxide)", "methods_and_checks": ["Single points, in VASP unless another code is named, on r²SCAN+rVV10 structures that the learned potential PET-MAD searched, at 0 K with static nuclei. One-shot HSE06 is HSE06's energy and levels on r²SCAN+rVV10's orbitals, without self-consistency. It hasn't been checked against measurements. A search with twice the effort, from another seed, found a lower form, by over 0.02 J/m², in 3 of 34 films with an ending or moved ions that keep their phase. The largest gain was 0.09 J/m², or 8% of their mean surface energy. The records give the forms so found, but a film with no such start may have missed as much."], "members": [{"member": "HfO2", "r²SCAN+rVV10": 0.404, "r²SCAN": 0.493, "PBEsol": 0.365, "LDA": 0.101, "one-shot HSE06": 0.629}, {"member": "ZrO2", "r²SCAN+rVV10": 0.379, "r²SCAN": 0.443, "PBEsol": 0.315, "LDA": 0.086, "one-shot HSE06": 0.554}, {"member": "Hf0.5Zr0.5O2", "note": "The bare film that its change counts from lies on another cut of the crystal, so that change includes rearranging the film from one cut to the other.", "r²SCAN+rVV10": 0.39, "r²SCAN": 0.458, "PBEsol": 0.332, "LDA": 0.102, "one-shot HSE06": 0.577}], "agreement": {"margin": 0.03, "all methods": {"on_each_member's_sign": {"agree": 3, "disagree": 0}, "on_each_pair's_order": {"agree": 0, "disagree": 0, "too_close_to_tell": 3}}, "r²SCAN against r²SCAN+rVV10": {"on_each_member's_sign": {"agree": 3, "disagree": 0}, "on_each_pair's_order": {"agree": 0, "disagree": 0, "too_close_to_tell": 3}, "mean_difference": 0.0737, "mean_absolute_difference_as_percent_of_the_mean_size": 18.8, "mean_absolute_difference_in_changes_between_members_as_percent_of_their_mean_size": null}, "PBEsol against r²SCAN+rVV10": {"on_each_member's_sign": {"agree": 3, "disagree": 0}, "on_each_pair's_order": {"agree": 0, "disagree": 0, "too_close_to_tell": 3}, "mean_difference": -0.0537, "mean_absolute_difference_as_percent_of_the_mean_size": 13.7, "mean_absolute_difference_in_changes_between_members_as_percent_of_their_mean_size": null}, "LDA against r²SCAN+rVV10": {"on_each_member's_sign": {"agree": 3, "disagree": 0}, "on_each_pair's_order": {"agree": 0, "disagree": 0, "too_close_to_tell": 3}, "mean_difference": -0.295, "mean_absolute_difference_as_percent_of_the_mean_size": 75.4, "mean_absolute_difference_in_changes_between_members_as_percent_of_their_mean_size": null}, "one-shot HSE06 against r²SCAN+rVV10": {"on_each_member's_sign": {"agree": 3, "disagree": 0}, "on_each_pair's_order": {"agree": 0, "disagree": 0, "too_close_to_tell": 3}, "mean_difference": 0.196, "mean_absolute_difference_as_percent_of_the_mean_size": 50.0, "mean_absolute_difference_in_changes_between_members_as_percent_of_their_mean_size": null}}}, {"quantity": "the mean surface stress, in N/m", "methods_and_checks": ["Single points, in VASP unless another code is named, on r²SCAN+rVV10 structures that the learned potential PET-MAD searched, at 0 K with static nuclei. One-shot HSE06 is HSE06's energy and levels on r²SCAN+rVV10's orbitals, without self-consistency. It hasn't been checked against measurements. A search with twice the effort, from another seed, found a lower form, by over 0.02 J/m², in 3 of 34 films with an ending or moved ions that keep their phase. The largest gain was 0.09 J/m², or 8% of their mean surface energy. The records give the forms so found, but a film with no such start may have missed as much."], "members": [{"member": "HfO2", "r²SCAN+rVV10": 0.32}, {"member": "ZrO2", "r²SCAN+rVV10": 0.44}, {"member": "Hf0.5Zr0.5O2", "note": "The bare film that its change counts from lies on another cut of the crystal, so that change includes rearranging the film from one cut to the other.", "r²SCAN+rVV10": 0.44}]}]}